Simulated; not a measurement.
{"material": "amorphous Sb₄₃Ge₂₂Te₃₅", "nominal_atomic_percent": {"Ge": 22.0, "Sb": 43.0, "Te": 35.0}, "how_its_cells_were_made": "A learned potential (a NEP) cooled 6 melts of about 100 atoms (starting temperature 1200 K) at 0.7 to 2.1 K/ps, under 0.3 GPa, and another, PET-MAD, annealed them. VASP, in r²SCAN+rVV10 without spin, then relaxed each glass's atoms and volume at 0 K. The melts were cooled under a load, which was chosen to bring six trial glasses near their measured densities. So fast a quench leaves more disorder than a real glass has, and the composition may really crystallise or unmix.", "cell": "Number 5 of 6. One cell's values scatter about the glass's.", "atoms_in_the_cell": {"Ge": 22, "Sb": 42, "Te": 34}, "structure": {"method": "A learned potential's quench, last relaxed in r²SCAN+rVV10 by our DFT code.", "cubic_cell_side_angstrom": 14.519, "positions_angstrom": {"Ge": [[13.13, 1.38, 3.96], [6.79, 2.16, 5.22], [11.52, 13.97, 3.79], [10.99, 7.71, 8.49], [2.91, 5.81, 8.43], [4.93, 3.01, 3.79], [10.73, 7.96, 14.23], [1.79, 10.6, 10.76], [2.91, 1.42, 3.63], [12.08, 10.46, 6.27], [0.52, 8.58, 9.97], [0.71, 5.27, 5.46], [5.3, 4.09, 14.21], [0.18, 4.92, 3.09], [13.67, 5.27, 13.42], [12.56, 3.71, 3.34], [13.24, 4.3, 6.69], [0.85, 0.8, 5.02], [9.26, 14.4, 7.39], [8.23, 11.91, 4.04], [10.21, 2.02, 6.65], [1.73, 7.9, 7.95]], "Sb": [[6.84, 14.17, 6.3], [7.78, 6.06, 3.18], [7.29, 0.28, 13.79], [7.99, 12.88, 11.74], [11.83, 2.86, 10.25], [5.16, 5.61, 9.93], [4.3, 7.07, 4.85], [4.43, 11.33, 3.84], [4.44, 9.81, 11.41], [3.88, 13.62, 13.05], [8.37, 9.45, 11.61], [13.18, 13.41, 9.3], [5.01, 5.6, 2.43], [0.98, 13.81, 13.26], [11.94, 7.18, 2.01], [1.11, 12.62, 4.74], [3.25, 4.69, 6.06], [11.71, 4.46, 0.96], [12.68, 12.56, 1.74], [4.0, 7.98, 0.91], [1.1, 0.21, 9.88], [9.85, 11.88, 0.52], [9.16, 2.97, 4.28], [8.65, 0.55, 10.01], [0.31, 6.97, 1.24], [2.54, 12.36, 8.85], [5.63, 8.64, 8.82], [10.33, 12.53, 5.76], [8.88, 3.91, 0.7], [6.73, 11.22, 8.17], [6.09, 13.24, 2.52], [14.12, 11.82, 11.75], [5.34, 12.58, 10.53], [6.67, 11.39, 0.36], [10.95, 10.26, 12.88], [1.06, 11.62, 0.79], [9.94, 1.27, 0.06], [12.74, 1.79, 7.56], [3.86, 10.96, 14.16], [6.41, 3.58, 7.43], [6.85, 8.87, 2.0], [1.09, 4.42, 9.79]], "Te": [[9.08, 3.79, 8.26], [4.75, 6.87, 12.43], [9.13, 4.27, 12.36], [6.73, 2.58, 12.18], [2.1, 8.59, 2.94], [10.19, 8.53, 6.14], [2.76, 3.27, 13.5], [8.83, 7.16, 9.94], [11.47, 5.36, 5.07], [1.66, 1.74, 7.36], [9.28, 0.44, 2.75], [14.26, 9.54, 13.9], [1.1, 6.59, 11.65], [0.14, 7.78, 5.92], [9.69, 10.07, 2.71], [12.81, 5.74, 8.83], [8.1, 7.47, 14.16], [0.28, 11.54, 7.25], [3.75, 13.37, 5.69], [3.29, 14.05, 1.74], [6.96, 6.26, 5.88], [2.02, 3.42, 2.0], [6.65, 10.0, 5.05], [3.5, 3.1, 10.77], [12.53, 9.49, 9.7], [11.47, 6.3, 12.27], [5.93, 2.14, 1.5], [5.81, 0.8, 8.7], [9.28, 11.02, 9.25], [11.36, 0.17, 11.28], [3.51, 9.68, 7.24], [13.8, 0.82, 1.48], [13.87, 2.86, 12.25], [13.19, 10.51, 3.79]]}}, "density": {"method": "The volume that VASP's r²SCAN+rVV10 gave after the learned potential's quench.", "known_error": "It was about 4% under the measured density in 32 chalcogenide glasses and films.", "g_per_cm3": 6.0}, "thermal_conductivity": {"method": "Calculated by the harmonic theory of Allen and Feldman, in r²SCAN+rVV10 without spin, by our plane-wave PAW DFT code. That relaxed the cell's atoms again at its volume, to 0.003 eV/Å, and found its force constants by perturbation theory, at 300 eV and Γ. They were interpolated to 4×4×4 wavevectors. The long-ranged forces of the Born charges are left out in this cell, where the filled and empty levels at that k-point, which may be a defect's, lie within 0.5 eV, and the levels there are smeared by 0.05 eV. A mode's diffusivity sums its couplings to the others by the heat flux, and we gave that sum's delta function a Gaussian's standard deviation of 0.31 meV, which is four spacings of the lower half of the modes. The modes have Bose–Einstein statistics, and the structure is frozen at every temperature. Anharmonicity, the long free paths of sound waves, any electrons' heat and a film's interfaces are left out.", "known_error": "It usually reads low, and it failed its check on changes. For about 35 chalcogenide glasses and films at room temperature, it gave a median of about 0.75 of the measured value, and 0.6 to 1.15 for eight in ten. Most bulk selenides read about 0.7, as did Ge₂Sb₂Te₅, the best-measured film, while one laboratory's films and two Te-rich glasses mostly read high. It followed the changes among bulk Ge–Ga–Se glasses, but among like tellurides it did worse than assuming none. Other temperatures are unchecked, and many such glasses soften or crystallise below 600 K.", "cautions": ["Some of these results are doubtful; see the notes after them."], "at_300_k_w_per_m_k": 0.179, "along_x_y_and_z_at_300_k_w_per_m_k": [0.182, 0.169, 0.186], "by_temperature_w_per_m_k": {"100 K": 0.168, "150 K": 0.174, "200 K": 0.177, "250 K": 0.178, "300 K": 0.179, "400 K": 0.179, "500 K": 0.18, "600 K": 0.18}, "notes_on_the_results": {"cautions": ["In this cell, some interpolated modes away from Γ are imaginary, and are left out."]}}, "notes_on_the_results": {"remarks": ["2 of the 6 melts showed Bragg peaks at first, and ended amorphous only when cooled again, faster."]}, "run_times": ["r²SCAN+rVV10 relaxation, perturbation theory and Allen–Feldman sums in our DFT code (98 atoms): 1,018 s on 16 vCPUs (AMD EPYC)."]}